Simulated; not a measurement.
{"formula": "MgHgSe2", "space_group": "P3m1", "property": "point defect", "of": {"defect": "Hg on Se's site", "site_is_one_of": [["Se", "1a", 0, 0, 0.6283], ["Se", "1b", "1/3", "2/3", 0.106]]}, "method": {"name": "HSE06 supercell at one k-point, with the atoms held where r²SCAN+rVV10 left them after a search in PBEsol, and corrected for its size", "program": "VASP 6.6.1, with our DFT code for the band gap and the permittivities, and pydefect 0.10.1 for the correction"}, "notes": ["Charges from +2 to −4 were calculated, in a supercell of 48 atoms whose images lie 11.0 Å apart. There, at one mean-value k-point, away from Γ, VASP relaxed 19 defect structures with PBEsol, and then, with r²SCAN+rVV10, the best at each charge that the defect held. A relaxation stops, often at its first step in the second functional, once it is predicted to gain under 4 meV more in the first or 8 meV in the second, and that gain is counted. One that runs out of steps may have up to 50 meV left. The size correction (after Kumagai and Oba) uses a static permittivity of 10.8 to 13.1 by axis.", "Only the nearest neighbours are listed, so longer bonds may be left out.", "The remaining notes are on the crystal's structure and ground state.", "Without spin–orbit coupling, a narrow gap in r²SCAN+rVV10 of a compound of Sb, Te, Hg or Tl can be too wide as well as too narrow."], "caution": "Some of these results are doubtful; see the notes after them.", "structure": {"cell": {"a": 4.279, "c": 6.94}, "sites": [["Mg", "1a", 0, 0, 0], ["Hg", "1b", "1/3", "2/3", 0.4892], ["Se", "1a", 0, 0, 0.6283], ["Se", "1b", "1/3", "2/3", 0.106]], "relaxed_in": "r²SCAN+rVV10", "starting_structure": "a calculated one from the Open Quantum Materials Database"}, "values": {"host_band_gap_eV": 1.15, "stable_charges": [2, 0], "further_charges_may_be_stable": true, "transition_levels": [{"charges": "+2/0", "above_valence_band_eV": 1.08, "below_conduction_band_eV": 0.06}]}, "ground_state": {"method": "r²SCAN+rVV10", "program": "our DFT code", "energy_above_hull_meV_per_atom": 38, "magnetic_order": "none"}, "notes_on_the_results": {"notes": ["VASP then ran HSE06 on three of the defect's structures and on the perfect cell, with the atoms held. Those are the states that were stable in r²SCAN or might become so, and the hybrid hasn't tested any other charge. The valence-band top is the perfect cell's highest level, moved by r²SCAN's step from its k-point to the true top, and the gap of 1.1 eV is HSE06's by our DFT code. These values leave out spin–orbit coupling, which narrows the ground state's gap by 0.09 eV.", "As the Fermi level rises through the gap, the defect's charge seems to go from +2 to 0. (+2/0) lies 1.08 eV above the valence-band top and 0.06 eV below the conduction-band bottom. It takes more than one electron at once, but there the charge +1 lies 0.02 eV higher by a hydrogen-like estimate, so near that a negative U isn't shown. No negative state was found to be stable in the gap.", "Counting from the valence-band top, the study from r²SCAN+rVV10's energies, in the same gap, has (+2/0) at 0.81 eV.", "At a charge of 0, it has 2 Mg at 2.76 to 2.83 Å, 2 Hg at 3.03 to 3.36 Å and 2 Se at 3.20 to 3.32 Å, where Se had 3 Mg at 2.58 Å and 1 Hg at 2.66 Å (of which 1 Mg is now 3.56 Å away), and lies 1.4 Å off the site, and one Hg atom has moved 1.7 Å off its site. At a charge of +2, it has 3 Mg at 2.92 to 2.99 Å, 3 Se at 3.30 to 3.38 Å and 1 Hg at 3.36 Å, where Se had 3 Mg at 2.58 Å and 1 Hg at 2.66 Å (of which 1 Hg is now 4.38 Å away), and lies 1.0 Å off the site.", "It didn't settle on every site, so a lower one may have been missed.", "The study in r²SCAN has these doubts, which the hybrid hasn't tested. A separate search, for the crystal's doping limits, found this defect lower, with a formation energy at the valence-band top of −0.52 eV at a charge of +2 and 3.08 eV at −1, though perhaps on another site. So a stable charge or a level may be missing or wrong here.", "Another form of this crystal is 3 meV per atom lower, so this one may be unstable to a distortion that this supercell can't hold."], "on_the_method": {"known_error": "This sort of defect wasn't checked systematically, but donors' levels deeper than 0.1 eV were 0.3 eV from measured ones on average, and anion vacancies' 0.5 eV."}}, "run_times": {"this_property": ["Our DFT code, r²SCAN single point, 2 runs (4 atoms): 5 s (108 k-points) and 10 s (450 k-points) on 4 vCPUs (AMD EPYC).", "Our DFT code, r²SCAN single point with band energies, 2 runs (4 atoms, 243 k-points): 5 s (bands at 4 k-points) and 13 s (bands at 173 k-points) on 4 vCPUs (AMD EPYC).", "Our DFT code, HSE06 single point (4 atoms, 196 k-points): 22 s on 16 vCPUs (AMD EPYC).", "Our DFT code, r²SCAN single point with band energies (4 atoms, 240 k-points, bands at 4 k-points): 7 s on 4 vCPUs (AMD EPYC).", "Our DFT code, r²SCAN DFPT Γ-point phonons, permittivity and Born charges with their ground state (4 atoms, 450 k-points, further k-points of its own for the field's response): 26 s on 16 vCPUs (AMD EPYC).", "pydefect, finite-size charge corrections, 20 runs: 2 to 3 s each on 4 vCPUs, summing to 41 s.", "Its runs, timed or not, include those on the perfect crystal, and the semilocal search for the defect's structures."]}}